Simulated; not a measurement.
{"formula": "YPt5Sb", "space_group": "P4/mmm", "property": "relaxed structure and formation energy", "method": {"name": "r²SCAN", "program": "our DFT code", "known_error": "On alloys and other crystals with few anions or none in our tests, it missed measured formation enthalpies by 0.05 eV per atom and volumes by 1.5% on average. Its competing phases and elements may have used one too. Put on one zero, their energies agreed within 0.13 meV per atom in nine of ten, but about one magnetic run in fifty ended in another state."}, "notes": ["A learned potential took the relaxation's first steps, and DFT finished it. No distortion of lower symmetry was looked for, except any that an order of spins or orbitals brings, so the crystal may be unstable against one.", "The values with spin–orbit coupling rest on a further run, with no atom moved. All the others leave it out. In our tests on six compounds, our DFT code and VASP differed by 0.01 eV per atom on average in the coupling's effect on the formation energy.", "The hull is built from a list of measured and predicted phases of these elements, in the same method. Most of those were relaxed by a learned potential and then loosely by DFT, which in a few left the potential's cell as it was.", "In our tests the cohesive energies of 22 transition metals missed by 0.4 eV per atom on average, and a compound carries its elements' errors in proportion.", "The states at the Fermi level are averaged over about 0.1 eV.", "A label such as Pt1 counts that element's sites, in the structure's order.", "Our list of phases has no other structure of this formula, so none was compared."], "values": {"formation_energy_eV_per_atom": -0.78, "energy_above_hull_meV_per_atom": 0, "cohesive_energy_eV_per_atom": 5.79, "band_gap_eV": 0.0, "states_at_fermi_level_per_eV_per_atom": 0.15, "unenhanced_sommerfeld_coefficient_mJ_per_K2_per_mol_of_atoms": 0.36, "density_g_per_cm3": 15.53, "volume_Å3_per_atom": 18.12, "magnetic_order": "none", "formation_energy_with_spin_orbit_eV_per_atom": -0.725, "band_gap_with_spin_orbit_eV": 0.0, "states_at_fermi_level_with_spin_orbit_per_eV_per_atom": 0.14, "dimensions_of_bonding": 3, "is_polar": false, "nearest_neighbours_Å": {"Pt–Sb": 2.67, "Pt–Pt": 2.9, "Y–Pt": 2.9}, "neighbours": {"Y": "12 Pt at 2.90 Å [cuboctahedron]", "Pt1": "8 Pt at 2.90 Å and 4 Y at 2.90 Å [cuboctahedron]", "Pt2": "2 Sb at 2.67 Å, 2 Y at 2.90 Å and 7 Pt (6 at 2.90 and 1 at 3.43 Å)", "Sb": "8 Pt at 2.67 Å [cube]"}, "lowest_mixture_of_other_formulas": [{"formula": "YPt7Sb2", "space_group": "I4/mmm", "share_of_atoms": 0.714, "formation_energy_eV_per_atom": -0.635, "structure_is_from": "Alexandria"}, {"formula": "YPt3", "space_group": "Pm-3m", "share_of_atoms": 0.286, "formation_energy_eV_per_atom": -1.057, "structure_is_from": "the Materials Project"}], "energy_above_that_mixture_meV_per_atom": -25}, "structure": {"cell": {"a": 4.105, "c": 7.527}, "sites": [["Y", "1a", 0, 0, 0], ["Pt", "1c", 0.5, 0.5, 0], ["Pt", "4i", 0, 0.5, 0.2722], ["Sb", "1d", 0.5, 0.5, 0.5]], "relaxed_in": "r²SCAN", "before_relaxation": {"source": "a guess, made by putting other elements into another crystal's structure, and relaxing or resizing it with learned potentials", "space_group": "P4/mmm", "cell": {"a": 4.069, "c": 7.728}, "sites": [["Y", "1a", 0, 0, 0], ["Pt", "1c", 0.5, 0.5, 0], ["Pt", "4i", 0, 0.5, 0.2723], ["Sb", "1d", 0.5, 0.5, 0.5]]}}, "notes_on_the_results": {"notes": ["The formation energy is relative to hcp Y (ferromagnetic in r²SCAN, unlike the real metal; the moments lower it by about 40 meV per atom), fcc Pt and rhombohedral Sb.", "The relaxed crystal is itself among the listed phases, one built by analogy with a form of YPt₅Si.", "No lower state came from starting with parallel spins.", "Its electrons could fill whole bands, but these overlap the next by at least 1.37 eV."]}, "run_times": {"relaxation_and_ground_state": ["The learned potential PET-MAD, first guess at the structure, which DFT may not use (7 atoms): 12 s on 4 vCPUs (AMD EPYC).", "Our DFT code, r²SCAN single point, 5 runs (7 atoms): from 9 s (64 k-points, spin-polarised) to 18 s (720 k-points) on 4 vCPUs (AMD EPYC), summing to 61 s.", "Our DFT code, r²SCAN relaxation (7 atoms, 294 k-points, 6 steps): 17 s on 4 vCPUs (AMD EPYC).", "Our DFT code, r²SCAN relaxation (7 atoms, 720 k-points, 5 steps): 15 s on 16 vCPUs (AMD EPYC).", "Our DFT code, r²SCAN single point with band energies (7 atoms, 384 k-points, bands at 160 k-points): 26 s on 4 vCPUs (AMD EPYC).", "Our DFT code, r²SCAN single point with density of states (7 atoms, 144 k-points, 1,152-point k-mesh for the density of states): 17 s on 4 vCPUs (AMD EPYC).", "Our DFT code, r²SCAN+SOC single point with density of states (7 atoms, 144 k-points, 1,152-point k-mesh for the density of states): 18 s on 16 vCPUs (AMD EPYC).", "Together these used 18 vCPU-minutes."]}}